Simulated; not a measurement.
{"formula": "MgCoMn3O8", "space_group": "C2/m", "property": "effective masses", "method": {"name": "r²SCAN+U without spin–orbit coupling or phonons, as the bare bands' conductivity masses, averaged over each edge's carriers at 300 K", "program": "The DFT code and BoltzTraP2 26.3.1", "known_error": "We have no test on magnets, whose masses depend strongly on the functional and the U."}, "notes": ["A carrier's mass is the harmonic mean over directions.", "The distance to the next band is the least at one k-point, among the states within 0.1 eV of the edge.", "A density-of-states mass is that of one band with both spins which would hold as many carriers.", "The moments are held in their order, which a real crystal may have lost at 300 K. Another order, even of nearly the same energy, can halve or double a heavy mass.", "These masses can depend strongly on the U, and with the same U two codes differed by a quarter in one of our tests. Real carriers in such a crystal may hop as small polarons, which are left out.", "Coordinates of k are in the reciprocal axes of the conventional cell.", "The remaining notes are on the crystal's structure and ground state.", "In our tests on oxides, the gap in r²SCAN with a U missed measured ones by 0.5 eV on average, and was about as often too wide as too narrow.", "r²SCAN+U can choose the wrong magnetic order, or give one to a crystal that really has none."], "caution": "Some of these results are doubtful; see the notes after them.", "structure": {"cell": {"a": 10.136, "b": 5.748, "c": 5.691, "beta": 122.15}, "sites": [["Mg", "2a", 0, 0, 0], ["Co", "2b", 0, 0.5, 0], ["Mn", "2d", 0, 0.5, 0.5], ["Mn", "4e", 0.25, 0.25, 0], ["O", "4i", 0.2351, 0, 0.2021], ["O", "4i", 0.2796, 0, 0.807], ["O", "8j", 0.0293, 0.2644, 0.772]], "relaxed_in": "r²SCAN+U (U = 2.3 eV on Co and 1.7 eV on Mn)", "starting_structure": "a calculated one from the Materials Project"}, "values": {"electron_mass_mₑ": 1.3, "electron_masses_by_direction_mₑ": {"at 7° from [10−1]": 0.74, "along b": 1.6, "at 27° from the normal to the ab plane": 2.9}, "electron_density_of_states_mass_mₑ": 0.91, "effective_density_of_conduction_states_at_300_K_per_cm3": 2.2e+19, "conduction_bottom_at": "zone-boundary point k = (1, 0, 0)", "distance_to_the_next_conduction_band_of_its_spin_eV": 1.59, "distance_to_the_conduction_bottom_of_the_other_spin_eV": 0.62, "hole_mass_mₑ": 1.4, "hole_masses_by_direction_mₑ": {"at 9° from [10−1]": 1.1, "along b": 1.4, "at 26° from [101]": 2.2}, "hole_density_of_states_mass_mₑ": 0.93, "effective_density_of_valence_states_at_300_K_per_cm3": 2.3e+19, "valence_top_at": "zone-boundary point k = (1, 0, 0)", "distance_to_the_next_valence_band_of_its_spin_eV": 1.4, "distance_to_the_valence_top_of_the_other_spin_eV": 0.55}, "ground_state": {"method": "r²SCAN+U", "program": "dft", "energy_above_hull_meV_per_atom": 126, "magnetic_order": "ferrimagnetic"}, "notes_on_the_results": {"notes": ["HSE06 puts the conduction bottom near k = (0.45, 0.49, −0.5), so the electrons' masses may differ from these.", "HSE06 puts the valence top at Γ, so the holes' masses may differ from these.", "The gap of these bands, 0.27 eV, is well under HSE06's, 2.81, but HSE06 can overstate the gaps of such compounds, so either may be the nearer.", "The real crystal may be a metal, without these band edges.", "The remaining notes are on the crystal's structure and ground state.", "Another structure of this formula, one from the Materials Project in space group R-3m, lies 69 meV per atom below the crystal."]}, "run_times": {"this_property": ["r²SCAN+U single point with band energies, 5 runs (13 atoms, 294 k-points, spin-polarised): from 19 s (bands at 131 k-points) to 59 s (bands at 320 k-points) on 16 vCPUs, summing to 2.6 min.", "BoltzTraP2, band interpolation and Boltzmann transport (13 atoms, 2 bands, 384 irreducible k-points): 8 s on 4 vCPUs (AMD EPYC).", "Together these used 42 vCPU-minutes."]}}